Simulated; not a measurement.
{"formula": "Y3ScAs4", "space_group": "Cmmm", "property": "band gap", "method": {"name": "HSE06, without phonons or spin–orbit coupling", "program": "dft", "known_error": "In our tests HSE06 closed several narrow gaps, of up to 0.3 eV, and an optical one of 0.75 eV. A zero can also be false where the real crystal has a lower symmetry."}, "values": {"band_gap_eV": 0.0}, "structure": {"cell": {"a": 8.118, "b": 11.484, "c": 4.063}, "sites": [["Y", "2a", 0, 0, 0], ["Y", "4f", 0.25, 0.25, 0.5], ["Sc", "2b", 0.5, 0, 0], ["As", "4h", 0.2597, 0, 0.5], ["As", "4i", 0, 0.2548, 0]], "relaxed_in": "r²SCAN", "starting_structure": "a calculated one from the Alexandria database"}, "ground_state": {"method": "r²SCAN", "program": "dft", "energy_above_hull_meV_per_atom": 20, "band_gap_eV": 0.0, "magnetic_order": "none"}, "run_times": {"this_property": ["HSE06 single point with band energies (8 atoms, 105 k-points, bands at 2 k-points): 19 s on 16 vCPUs (AMD EPYC)."]}}